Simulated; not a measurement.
{"material": "amorphous SiO₂/largely crystalline HfO₂ with an oxide layer of Ca, at 3.6×10¹⁴ cations/cm²", "family": "thinner and thicker dipole layers between amorphous silica and largely crystalline hafnia", "design": {"dopant": "Ca", "codopant": null, "share": 50, "cations": 4}, "added_cations_1e14_per_cm2": {"Ca": 3.63}, "method": "Learned potentials made this structure. NEP89 quenched the two films, and PET-MAD relaxed them, and then, with every mass set to 25 u, melted the middle of the stack at 5000 K, held it at 3200 K for 4.5 ps, cooled it to 1400 K in 9 ps and then to 100 K, and relaxed it. r²SCAN at 500 eV (PAW, Γ point, dipole correction) then relaxed it for up to 12 steps, towards 0.12 eV/Å. Atoms tagged 0 stayed where the potentials put them, and those tagged 2 moved as one body. The undoped stacks' and crystalline oxides' values were calculated beforehand in the DFT code, with the same PAW files. A threshold shift is the vacuum step of a blank, which is the same stack with a layer of HfO₂, less this stack's. The blank's layer has as many cations as this one. What HSE06 adds to the blank is taken from a blank with eight. No cell was tested for whether bonds still join the silica to the hafnia.", "check_against_measurements": "At this dose the method failed its check. With La, Al and Y, mean shifts from the blank were 0.165 V off, where predicting no shift gives 0.166, though the three came out in the measured order. From the stack with no layer, which wasn't the check's zero, they were 0.05 V off. The measured values were interpolated or scaled from other doses, and the other elements and quantities are unchecked at this one. No measured shift was compared for Ca.", "limits": "There is no silicon channel, gate metal or fixed charge, and the layer was put at the interface by hand. The potentials have no explicit long-range electrostatics. PET-MAD's energies favour large dipoles more than r²SCAN's do, so it probably exaggerates differences between layers. The slab's free faces can set its gap. The melt's height is fixed by an assumed volume for each oxide, which the added thickness mostly repeats.", "note": "This is one small glass. Its step scatters from glass to glass by 0.6 to 1.2 V, depending on the layer, so only the mean of many is a prediction. A state's shares are as the DFT code divides it among the atoms, and another division would give other shares.", "zero_of_the_shifts": "The blank only adds HfO₂ to HfO₂, which should shift nothing, yet its vacuum step lies 0.21 ± 0.05 V from that of the stack with no layer, for an unknown cause. So the zero of these shifts is unsure by about that much, and those from the blank were mostly more negative than the measured ones.", "threshold_shift_of_all_cells_V": {"mean": -0.455, "standard_error": 0.08, "cells": 128, "mean_from_the_stack_with_no_layer": -0.241}, "r2SCAN": {"vacuum_step_hafnia_less_silica_eV": -1.939, "slab_gap_eV": 3.606, "highest_filled_state_shares": {"O": 0.94, "Si": 0.04, "Hf": 0.0, "Ca": 0.01}, "lowest_empty_state_shares": {"O": 0.38, "Si": 0.0, "Hf": 0.6, "Ca": 0.01}, "threshold_shift_V": 0.34, "largest_force_left_eV_per_angstrom": 0.114, "dopants": {"Ca": {"effective_coordination_number": 5.1, "oxygen_bond_angstrom": 2.374, "share_of_its_oxygens_on_Si": 0.33, "share_of_its_oxygens_on_Hf": 0.76}}, "Si_O_Si_bridges": 43, "oxygens_on_one_Si": 10, "O_O_bonds": 0}, "structure_from_the_learned_potentials": {"cell_angstrom": [10.5, 10.5, 28.0], "elements": "O O Si O O Si O Si Si O O O Si O O O O O O O O O O Si O O O O O Si Si O Si Si O O O O Si O O O O Si Si O Si Si Si O O Si Si O Si O O O Si O O O Si O Si O O Si O O O Si O O Hf O O O Hf O Hf O O O O O O Hf O O Hf O O O O O Hf O Hf O Hf O Hf O Hf Hf O Hf Hf Hf O Hf O O Hf O O Hf O Hf O Hf O O O O O O O O Hf Hf O Hf O O O O Hf O Hf O O O O O Ca Ca Ca O O Ca", "tags": "10111001000001111011110001100110010111100010001010000010110100100001101012122121121112211211112112221122221222212121212211221221111211122221121211111111", "positions_angstrom": [[6.789, 7.224, 11.641], [4.267, 9.809, 9.092], [2.728, 1.238, 12.13], [0.057, 3.958, 14.175], [8.813, 0.347, 13.629], [1.011, 0.326, 7.045], [6.202, 9.382, 7.172], [7.802, 1.656, 13.416], [4.406, 6.244, 7.514], [1.91, 1.123, 5.943], [3.037, 5.492, 7.904], [6.726, 3.792, 5.484], [10.164, 8.204, 6.932], [1.234, 6.534, 10.144], [6.42, 1.067, 14.014], [2.216, 10.424, 12.937], [8.861, 4.252, 11.197], [7.624, 4.59, 7.902], [2.238, 8.997, 10.779], [4.29, 1.386, 12.494], [1.868, 2.511, 12.652], [2.624, 1.014, 10.521], [8.337, 10.475, 8.162], [10.288, 6.881, 9.474], [7.386, 8.302, 9.211], [1.86, 3.999, 9.636], [8.131, 9.438, 11.497], [5.408, 3.419, 7.766], [9.9, 5.67, 8.468], [1.662, 9.007, 12.351], [4.902, 0.517, 13.727], [10.489, 1.35, 7.75], [3.357, 1.663, 6.47], [1.876, 5.172, 10.732], [8.288, 2.269, 6.83], [0.861, 4.836, 11.95], [3.403, 5.177, 11.367], [2.579, 4.79, 13.806], [7.813, 8.045, 10.72], [9.252, 4.658, 5.98], [2.946, 2.609, 7.751], [0.332, 9.541, 6.319], [4.399, 6.565, 13.419], [2.288, 4.052, 8.079], [7.985, 3.82, 6.512], [8.599, 2.178, 9.466], [7.973, 3.087, 10.668], [4.647, 9.438, 7.551], [2.742, 10.119, 9.672], [0.233, 6.815, 6.297], [1.908, 10.267, 8.269], [6.268, 4.406, 8.755], [8.918, 1.454, 8.069], [4.84, 5.424, 6.148], [1.298, 3.906, 13.208], [10.433, 8.205, 8.546], [0.05, 9.226, 12.312], [6.515, 3.701, 10.164], [7.622, 9.087, 7.826], [9.204, 7.132, 10.667], [4.16, 0.255, 6.698], [5.475, 5.844, 8.722], [9.058, 9.416, 12.845], [4.175, 7.852, 7.304], [10.364, 5.351, 6.936], [8.543, 8.26, 6.773], [1.026, 4.237, 7.078], [3.97, 5.07, 12.889], [5.091, 4.094, 13.473], [4.233, 2.712, 5.554], [7.646, 2.044, 11.891], [5.255, 3.833, 6.169], [0.627, 4.378, 18.751], [7.007, 0.801, 22.456], [6.964, 2.547, 18.299], [7.01, 4.3, 22.466], [1.756, 0.799, 22.456], [8.728, 6.944, 17.996], [3.052, 9.541, 22.087], [6.462, 6.245, 16.628], [1.38, 2.336, 18.222], [9.777, 2.549, 20.697], [5.455, 1.327, 18.796], [0.248, 2.566, 16.649], [3.426, 8.138, 18.262], [9.449, 7.801, 22.508], [7.055, 6.047, 20.504], [2.728, 6.769, 14.983], [5.753, 4.379, 18.896], [7.052, 9.551, 20.499], [7.106, 5.871, 18.462], [0.445, 0.594, 18.918], [7.166, 5.895, 14.267], [5.943, 7.547, 18.816], [7.056, 2.557, 20.502], [1.692, 6.374, 16.693], [5.796, 4.627, 15.319], [1.804, 6.045, 20.504], [3.054, 2.545, 22.09], [7.008, 7.802, 22.457], [8.232, 7.279, 15.775], [8.12, 1.136, 17.676], [8.304, 9.547, 22.082], [4.524, 9.543, 20.697], [0.39, 0.799, 20.982], [8.304, 2.547, 22.086], [3.686, 8.259, 15.611], [8.304, 6.048, 22.089], [3.053, 6.043, 22.092], [0.389, 7.798, 20.983], [4.197, 7.795, 22.514], [5.103, 8.248, 17.024], [4.202, 4.293, 22.516], [2.582, 0.54, 17.597], [5.638, 7.795, 20.986], [0.496, 7.976, 18.778], [4.526, 6.045, 20.703], [1.986, 9.366, 18.501], [1.756, 7.795, 22.459], [0.393, 4.298, 20.987], [8.182, 4.139, 17.557], [0.112, 6.139, 17.842], [9.449, 0.795, 22.507], [9.776, 9.549, 20.691], [3.138, 3.035, 17.659], [4.197, 0.79, 22.509], [1.806, 2.555, 20.503], [5.842, 2.904, 16.499], [4.13, 5.457, 15.929], [4.122, 0.911, 15.075], [9.406, 3.668, 15.857], [5.643, 4.297, 20.99], [1.914, 7.748, 13.331], [4.351, 1.386, 17.013], [5.484, 10.116, 17.018], [4.529, 2.548, 20.703], [1.802, 9.546, 20.5], [9.452, 4.296, 22.51], [5.638, 0.795, 20.984], [6.505, 8.367, 15.351], [6.066, 7.726, 13.459], [1.76, 4.298, 22.464], [8.553, 8.109, 13.705], [9.777, 6.048, 20.7], [8.167, 2.786, 14.529], [9.677, 5.724, 15.972], [9.012, 5.699, 12.683], [8.887, 9.656, 18.525], [3.442, 5.234, 18.164], [5.152, 9.475, 13.255], [8.965, 8.966, 16.384], [7.458, 0.009, 15.841]]}, "structure_after_r2SCAN": {"cell_angstrom": [10.5, 10.5, 28.0], "elements": "O O Si O O Si O Si Si O O O Si O O O O O O O O O O Si O O O O O Si Si O Si Si O O O O Si O O O O Si Si O Si Si Si O O Si Si O Si O O O Si O O O Si O Si O O Si O O O Si O O Hf O O O Hf O Hf O O O O O O Hf O O Hf O O O O O Hf O Hf O Hf O Hf O Hf Hf O Hf Hf Hf O Hf O O Hf O O Hf O Hf O Hf O O O O O O O O Hf Hf O Hf O O O O Hf O Hf O O O O O Ca Ca Ca O O Ca", "tags": "10111001000001111011110001100110010111100010001010000010110100100001101012122121121112211211112112221122221222212121212211221221111211122221121211111111", "positions_angstrom": [[6.813, 7.392, 11.742], [4.267, 9.809, 9.092], [2.812, 1.332, 12.064], [0.127, 4.065, 14.09], [8.963, 0.378, 13.576], [1.011, 0.326, 7.045], [6.202, 9.382, 7.172], [7.988, 1.713, 13.372], [4.406, 6.244, 7.514], [1.91, 1.123, 5.943], [3.037, 5.492, 7.904], [6.726, 3.792, 5.484], [10.164, 8.204, 6.932], [1.269, 6.563, 10.091], [6.562, 1.175, 13.901], [2.397, 10.514, 12.916], [8.942, 4.394, 11.029], [7.624, 4.59, 7.902], [2.388, 9.011, 10.773], [4.371, 1.59, 12.396], [1.898, 2.572, 12.58], [2.649, 1.056, 10.474], [8.337, 10.475, 8.162], [10.288, 6.881, 9.474], [7.386, 8.302, 9.211], [1.822, 3.991, 9.62], [8.258, 9.485, 11.496], [5.408, 3.419, 7.766], [9.9, 5.67, 8.468], [1.81, 9.116, 12.318], [5.019, 0.718, 13.614], [10.489, 1.35, 7.75], [3.357, 1.663, 6.47], [1.913, 5.198, 10.669], [8.288, 2.269, 6.83], [0.932, 4.936, 11.926], [3.455, 5.098, 11.263], [2.7, 4.811, 13.743], [7.834, 8.109, 10.738], [9.252, 4.658, 5.98], [2.946, 2.609, 7.751], [0.332, 9.541, 6.319], [4.432, 6.564, 13.192], [2.288, 4.052, 8.079], [7.985, 3.82, 6.512], [8.599, 2.178, 9.466], [8.053, 3.186, 10.614], [4.647, 9.438, 7.551], [2.767, 10.148, 9.654], [0.233, 6.815, 6.297], [1.908, 10.267, 8.269], [6.268, 4.406, 8.755], [8.918, 1.454, 8.069], [4.84, 5.424, 6.148], [1.382, 3.978, 13.148], [10.433, 8.205, 8.546], [0.238, 9.438, 12.132], [6.547, 3.727, 10.171], [7.622, 9.087, 7.826], [9.216, 7.172, 10.667], [4.16, 0.255, 6.698], [5.475, 5.844, 8.722], [9.28, 9.467, 12.77], [4.175, 7.852, 7.304], [10.364, 5.351, 6.936], [8.543, 8.26, 6.773], [1.026, 4.237, 7.078], [4.078, 5.043, 12.764], [5.242, 4.146, 13.393], [4.233, 2.712, 5.554], [7.855, 2.194, 11.892], [5.255, 3.833, 6.169], [0.901, 4.59, 18.643], [7.312, 1.019, 22.339], [7.206, 2.755, 18.209], [7.316, 4.518, 22.349], [2.061, 1.017, 22.34], [8.985, 7.12, 17.902], [3.357, 9.759, 21.971], [6.613, 6.508, 16.523], [1.661, 2.553, 18.115], [10.083, 2.766, 20.58], [5.726, 1.49, 18.69], [0.528, 2.778, 16.548], [3.654, 8.439, 17.894], [9.754, 8.018, 22.392], [7.361, 6.265, 20.388], [2.94, 6.803, 14.842], [6.008, 4.592, 18.787], [7.357, 9.768, 20.382], [7.335, 6.107, 18.322], [0.714, 0.795, 18.802], [7.31, 6.011, 14.204], [6.19, 7.804, 18.707], [7.362, 2.775, 20.386], [1.959, 6.595, 16.587], [6.002, 4.746, 15.186], [2.109, 6.263, 20.388], [3.359, 2.762, 21.973], [7.313, 8.02, 22.341], [8.526, 7.492, 15.598], [8.419, 1.389, 17.592], [8.609, 9.765, 21.966], [4.829, 9.761, 20.58], [0.695, 1.016, 20.866], [8.61, 2.764, 21.97], [4.319, 8.113, 15.197], [8.61, 6.265, 21.973], [3.358, 6.26, 21.975], [0.694, 8.015, 20.867], [4.503, 8.012, 22.398], [5.42, 8.451, 16.88], [4.507, 4.511, 22.4], [2.834, 0.784, 17.508], [5.944, 8.013, 20.87], [0.772, 8.18, 18.665], [4.832, 6.263, 20.587], [2.21, 9.612, 18.374], [2.061, 8.012, 22.343], [0.698, 4.516, 20.87], [8.374, 4.359, 17.454], [0.36, 6.333, 17.722], [9.754, 1.013, 22.391], [10.081, 9.767, 20.574], [3.417, 3.24, 17.579], [4.502, 1.007, 22.393], [2.112, 2.772, 20.386], [6.09, 3.049, 16.407], [4.314, 5.476, 15.788], [4.257, 1.11, 14.976], [9.599, 3.788, 15.816], [5.948, 4.515, 20.874], [2.021, 7.887, 13.347], [4.61, 1.581, 16.898], [5.759, 10.332, 16.82], [4.834, 2.765, 20.586], [2.108, 9.763, 20.384], [9.757, 4.514, 22.394], [5.943, 1.013, 20.868], [6.862, 8.625, 15.147], [5.917, 7.913, 13.507], [2.065, 4.515, 22.348], [9.088, 8.117, 13.667], [10.082, 6.265, 20.584], [8.38, 2.746, 14.571], [9.924, 5.866, 15.895], [9.079, 5.766, 12.623], [9.157, 9.876, 18.437], [3.73, 5.408, 18.036], [5.187, 9.678, 13.106], [9.206, 9.156, 16.322], [7.75, 0.251, 15.759]]}, "run_times": ["melt and quench of 2 cells with the learned potential PET-MAD, 64 runs (152 atoms): 1,801 to 5,402 s each on 4 vCPUs (AMD EPYC, Intel Xeon).", "r²SCAN relaxation, 128 runs (152 atoms): 85 to 883 s each on 16 vCPUs (AMD EPYC, Intel Xeon).", "HSE06 single point, 4 runs (152 atoms): 352 to 643 s each on 16 vCPUs (AMD EPYC, Intel Xeon)."]}